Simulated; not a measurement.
{"formula": "ZnIn4Ga5", "space_group": "C2", "property": "orbital make-up of the electronic states", "method": {"name": "r²SCAN, with Löwdin's projections of the states", "program": "our DFT code", "known_error": "In our tests on 61 crystals, our DFT code and VASP agreed within 0.05 eV on a centre and 1 point on a share nine times in ten, but another choice of orbitals often changes a share by 10 to 60% of itself, and typically moves a centre by 0.1 eV, or by 0.3 for an early metal's d and 0.7 for a metal's p."}, "notes": ["Our DFT code projects the states on free atoms' orbitals, made orthogonal by Löwdin's method, and our own script averages over energy, so counts and shares are approximate.", "A shell's centre is the mean energy of the middle 80% of its filled states, over all its element's atoms, and its marks are the means around their 10% and 90% points. Its count includes its share of the bonds, so a formally empty shell has one too.", "In our tests against measurement (in arXiv:1505.05245 and arXiv:2007.11150), r²SCAN put the d states of Zn and Cd 1.6 to 3.2 eV too high.", "Energies are from the Fermi level, and states are counted down to −17 eV. A shell may have gaps between its marks, so its centre is a mean and needn't be a level. Weight in a distant band can pull a mark far out, and the centre too.", "Densities of states are of both spins, and are converged to about 5%, except beside narrow peaks and in dips. Those at the Fermi level are averaged over about 0.1 eV, so beside a steep edge they take in its tail.", "The rest of the states lies in shells that aren't named, such as most elements' outer s, or in no orbital, as between the atoms. Most metals' empty p shells aren't projected on, so their neighbours' counts and shares take in part of that weight.", "These states are calculated without spin–orbit coupling, which would split In 5p."], "values": {"filled_shells": {"Zn 3d": {"electrons_per_atom": 9.9, "centre_eV": -7.76, "lower_mark_eV": -8.0, "upper_mark_eV": -7.4}, "In 5s": {"electrons_per_atom": 1.2, "centre_eV": -4.79, "lower_mark_eV": -8.9, "upper_mark_eV": -1.2}, "In 5p": {"electrons_per_atom": 1.7, "centre_eV": -3.84, "lower_mark_eV": -8.7, "upper_mark_eV": -0.6}, "Ga 4s": {"electrons_per_atom": 1.2, "centre_eV": -5.86, "lower_mark_eV": -9.8, "upper_mark_eV": -1.6}, "Ga 4p": {"electrons_per_atom": 2.1, "centre_eV": -3.65, "lower_mark_eV": -8.4, "upper_mark_eV": -0.6}}, "states_at_the_fermi_level_per_eV_per_atom": 0.42, "mean_states_per_eV_per_atom_in_ranges_from_the_fermi_level": {"−1.5 to 0 eV": 0.39, "−0.3 to 0 eV": 0.41, "0 to 0.3 eV": 0.39, "0 to 1.5 eV": 0.38}, "shares_at_the_fermi_level_percent": {"Ga 4p": 44, "In 5p": 31, "In 5s": 10, "Ga 4s": 10, "the rest": 5}, "states_at_the_fermi_level_per_eV_per_atom_of_its_element": {"Zn 3d": 0.015, "In 5s": 0.11, "In 5p": 0.32, "Ga 4s": 0.083, "Ga 4p": 0.36}}, "structure": {"cell": {"a": 11.818, "b": 5.718, "c": 8.434, "beta": 131.91}, "sites": [["Zn", "2a", 0, 0, 0], ["In", "4c", 0.0594, 0.2301, 0.3625], ["In", "4c", 0.1931, 0.7319, 0.7725], ["Ga", "2a", 0, 0.4696, 0], ["Ga", "4c", 0.1039, 0.7345, 0.3474], ["Ga", "4c", 0.2455, 0.7351, 0.1745]], "relaxed_in": "r²SCAN", "starting_structure": "a calculated one from the Alexandria database"}, "ground_state": {"method": "r²SCAN", "program": "our DFT code", "energy_above_hull_meV_per_atom": 61, "magnetic_order": "none"}, "notes_on_the_results": {"notes": ["Within 1.5 eV of the Fermi level the density of states, per eV and atom and averaged over about 0.1 eV, is highest (0.43) at −0.10 eV. Within 1.5 eV of the Fermi level it is lowest (0.36) at +0.45 eV.", "The remaining notes are on the crystal's structure and ground state.", "The crystal's relaxation began in space group P1 with 10 atoms in the primitive cell, and ended within 0.03 Å of the higher symmetry of space group C2."]}, "run_times": {"this_property": ["Our DFT code, r²SCAN single point with density of states (10 atoms, 288 k-points, 1,694-point k-mesh for the density of states): 3.5 min on 16 vCPUs (AMD EPYC)."]}}